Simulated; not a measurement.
{"formula": "Sn4SbAsSe2", "space_group": "P2/m", "property": "optical response and colour of a metal", "method": {"name": "r²SCAN+rVV10", "program": "dft", "known_error": "In our tests on 21 metals, its reflectance near 633 nm missed the measured one by 4 percentage points in the median, but by 19 to 28 in copper, TiN and AuAl₂, and in an earlier test by 38 in VN."}, "notes": ["The spectrum is that of independent particles, without local fields or spin–orbit coupling. The free electrons' damping isn't calculated, but taken as 0.1 eV. The transitions between bands are smeared by 0.1 eV, and their lifetimes, which would smooth peaks and dips, are left out.", "A reflectance is a flat surface's at normal incidence, and the colour is that of its mirror reflection in daylight. They and ε are means over polarisations. The film is free-standing and has that mean ε, and the sunlight is AM1.5G. The sphere is far smaller than the wavelength, and a value for a range is a mean over photon energy. The dip is the lowest clear local minimum from 390 to 750 nm, and its place is only rough.", "The lowest plasmon is taken as the first energy at which ε₁ rises through zero with an ε₂ under 2, or under 5 if that zero is sharp. The strongest peak of energy loss can lie far higher. Over 8 eV ε₁ often grazes zero, so the plasmon can be many eV wide, and another zero could have counted. Its energy hasn't been tested against measurement."], "values": {"unscreened_plasma_energy_of_free_electrons_eV": 5.83, "least_unscreened_plasma_energy_over_polarisations_eV": 5.63, "polarisation_of_plasmon_and_onset": "none, as they are those of the mean ε", "lowest_plasmon_eV": 15.48, "interband_onset_eV": null, "reflectance_percent": {"450 nm": 68, "550 nm": 69, "633 nm": 72, "650 nm": 73}, "permittivity_at_633_nm": {"ε1": -18, "ε2": 40}, "dip_in_reflectance": {"wavelength_nm": 500, "reflectance_percent": 66}, "interband_ε2": {"0.5 eV": 20, "0.75 eV": 5.0, "1 eV": 4.4, "1.25 eV": 12, "1.5 eV": 46, "2 eV": 37, "3 eV": 18, "5 eV": 3.3}, "plasmonic_quality_−ε1/ε2_at_633_nm": 0.45, "colour_CIELAB": {"L*": 86, "a*": 3, "b*": 1, "C*": 3}, "sunlight_absorbed_by_an_opaque_piece_percent": 33, "daylight_through_a_10_nm_film_percent": 13, "width_of_hyperbolic_range_eV": 0.0, "absorption_of_a_small_sphere_in_water_um2_per_um3": {"400 to 700 nm": 8.8, "700 to 1350 nm": 4.1}, "mean_interband_ε2_from_800_to_2500_nm": 14}, "structure": {"cell": {"a": 7.315, "b": 4.155, "c": 7.28, "beta": 109.04}, "sites": [["Sn", "2m", 0.2412, 0, 0.7385], ["Sn", "2n", 0.2455, 0.5, 0.2576], ["Sb", "1a", 0, 0, 0], ["As", "1f", 0, 0.5, 0.5], ["Se", "1e", 0.5, 0.5, 0], ["Se", "1g", 0.5, 0, 0.5]], "relaxed_in": "r²SCAN+rVV10", "starting_structure": "a calculated one from the Alexandria database"}, "ground_state": {"method": "r²SCAN+rVV10", "program": "dft", "energy_above_hull_meV_per_atom": 83, "magnetic_order": "none"}, "notes_on_the_results": {"notes": ["The free electrons' plasma energy is 5.83 eV (5.9 along b, 5.9 at 13° from c and 5.6 at 33° from a). The mean ε₁ first rises through zero at 1.06 eV, but with an ε₂ of 8.0 that is too damped to count as a plasmon. The lowest zero that is sharp, or has little loss, is the plasmon at 15.48 eV.", "Up to 8 eV, the mean ε₂ of the transitions between bands has local peaks of 63 at 1.7 eV, 4.2 at 5.8 eV and 4.6 at 7.2 eV. It is already over 1 at 0.3 eV, the lowest energy that is looked at, so no onset is given. A clear window, in which it stays under 1 just above the plasmon, is looked for only where the plasmon lies under 5 eV.", "At 633 nm, depending on the polarisation, the reflectance runs from 71 to 74%, a contrast of 3 points.", "Between 0.5 and 5 eV, a small sphere of it in water absorbs with its most prominent peak at 1.05 eV, where its cross-section for each volume is 10 μm² per μm³ and ε is −4.4 + 7.4i for the polarisation that absorbs most. By 5 eV that cross-section has risen further, to 158. The sphere's plasmon needs ε₁ near −3.5 and a small ε₂.", "From 1.00 eV to 1.10 eV, ε₁ is negative for one polarisation and positive for another. But to count as hyperbolic it has to be larger in size than ε₂ in both, and no such range is 0.05 eV wide. Within that stretch it comes nearest at 1.04 eV, where ε is −5.7 + 7.3i at 18° from c and 5.2 + 6.0i at 37° from a."]}, "run_times": {"this_property": ["r²SCAN+rVV10 single point with independent-particle optics (8 atoms, 288 k-points, 144-point k-mesh for the optics, 118 bands, k·p interpolation between the k-points): 43 s on 16 vCPUs (AMD EPYC)."]}}